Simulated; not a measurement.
{"series": "Core levels of the products of the adsorption of compounds of Al on bare Mo(110)", "what_changes": "the ligands", "about": "These values are gathered from the members' own records, and the series may have further members that aren't given here. A pair of members is compared in the methods that have both. The methods disagree on it if two put it in opposite orders, each by more than any stated margin, and it's otherwise too close to tell if one is within that margin. Signs are counted likewise. A percentage is null where the mean size is within the margin. Agreement between methods doesn't show that they're right.", "quantities": [{"quantity": "Al 2p3/2 binding energy from the Fermi level, in eV", "methods_and_checks": ["Plane-wave PAW DFT in VASP 6.6.1, as the difference of total energies with and without a core hole, corrected on a surface for the hole's periodic images. Each functional takes the same structure, which r²SCAN+rVV10 in our DFT code relaxed, mostly from a learned potential's proposal. Each element's binding energies are tied to one measured line, so the functionals' agreement on their size shows little, and it's their changes between members that test them. The runs have a frozen core, and on our test molecules r²SCAN's 2p shifts of Al, Si, P and S were on average 6 to 7% larger than all-electron PySCF's, by up to 0.6 eV, and some metals' were off by as large a share or more. A small shift whose initial- and final-state parts nearly cancel can be off by a larger one. A member with unlike atoms of an element gives the sort that its note names. Unless the quantity names an element, that atom can be of another element from one member to the next, as the one that binds comes first. Outside metals each face has its own zero, its vacuum level, so a change of binding energy between faces includes that of their potentials, and spectra wouldn't show it as it stands. Members can differ in their site and coverage, and their own records have the known errors."], "members": [{"member": "AlCl3", "note": "2p3/2 of Al in AlCl, bonded to Cl, and to 4 Mo of the surface; its sort is unchecked against measurements", "r²SCAN": 72.49, "RPBE": 72.55, "PBEsol": 72.59}, {"member": "AlMeCl2", "note": "2p3/2 of Al in CH3Al, bonded to C, and to 4 Mo of the surface; its sort is unchecked against measurements", "r²SCAN": 71.93, "RPBE": 72.04, "PBEsol": 72.09}, {"member": "AlHMe2", "note": "2p3/2 of Al in CH3Al, bonded to C, and to 4 Mo of the surface; its sort is unchecked against measurements", "r²SCAN": 71.85, "RPBE": 71.96, "PBEsol": 72.02}, {"member": "AlMe2Cl", "note": "2p3/2 of Al in C2H6Al, bonded to 2 C, and to 3 Mo of the surface; its sort is unchecked against measurements", "r²SCAN": 72.17, "RPBE": 72.25, "PBEsol": 72.25}, {"member": "AlH3(NMe3)", "note": "2p3/2 of Al in C3H11AlN, bonded to 2 H and N, and to 3 Mo of the surface; its sort is unchecked against measurements", "r²SCAN": 72.94, "RPBE": 73.0, "PBEsol": 72.94}, {"member": "AlMe2(OiPr)", "note": "2p3/2 of Al in C4H10AlO, bonded to O and C, and to 2 Mo of the surface; its sort is unchecked against measurements", "r²SCAN": 72.53, "RPBE": 72.59, "PBEsol": 72.6}, {"member": "AlEt3", "note": "2p3/2 of Al in C4H10Al, bonded to 2 C, and to 4 Mo of the surface; its sort is unchecked against measurements", "r²SCAN": 72.12, "RPBE": 72.2, "PBEsol": 72.19}], "agreement": {"margin": 0.1, "all methods": {"on_each_member's_sign": {"agree": 7, "disagree": 0}, "on_each_pair's_order": {"agree": 17, "disagree": 0, "too_close_to_tell": 4}}, "RPBE against r²SCAN": {"on_each_member's_sign": {"agree": 7, "disagree": 0}, "on_each_pair's_order": {"agree": 18, "disagree": 0, "too_close_to_tell": 3}, "mean_difference": 0.08, "mean_absolute_difference_as_percent_of_the_mean_size": 0.1, "mean_absolute_difference_in_changes_between_members_as_percent_of_their_mean_size": 5.6}, "PBEsol against r²SCAN": {"on_each_member's_sign": {"agree": 7, "disagree": 0}, "on_each_pair's_order": {"agree": 17, "disagree": 0, "too_close_to_tell": 4}, "mean_difference": 0.0929, "mean_absolute_difference_as_percent_of_the_mean_size": 0.1, "mean_absolute_difference_in_changes_between_members_as_percent_of_their_mean_size": 14.9}}}, {"quantity": "shift of the named atom's line from the free molecule's, in eV", "methods_and_checks": ["Plane-wave PAW DFT in VASP 6.6.1, as the difference of total energies with and without a core hole, corrected on a surface for the hole's periodic images. Each functional takes the same structure, which r²SCAN+rVV10 in our DFT code relaxed, mostly from a learned potential's proposal. Each element's binding energies are tied to one measured line, so the functionals' agreement on their size shows little, and it's their changes between members that test them. The runs have a frozen core, and on our test molecules r²SCAN's 2p shifts of Al, Si, P and S were on average 6 to 7% larger than all-electron PySCF's, by up to 0.6 eV, and some metals' were off by as large a share or more. A small shift whose initial- and final-state parts nearly cancel can be off by a larger one. A member with unlike atoms of an element gives the sort that its note names. Unless the quantity names an element, that atom can be of another element from one member to the next, as the one that binds comes first. Outside metals each face has its own zero, its vacuum level, so a change of binding energy between faces includes that of their potentials, and spectra wouldn't show it as it stands. Members can differ in their site and coverage, and their own records have the known errors."], "members": [{"member": "AlCl3", "note": "2p3/2 of Al in AlCl, bonded to Cl, and to 4 Mo of the surface; counted from free AlCl3's Al bonded to 3 Cl; its sort is unchecked against measurements", "r²SCAN": -5.52, "RPBE": -5.39, "PBEsol": -5.08}, {"member": "AlMeCl2", "note": "2p3/2 of Al in CH3Al, bonded to C, and to 4 Mo of the surface; counted from free AlMeCl2's Al bonded to C and 2 Cl; its sort is unchecked against measurements", "r²SCAN": -4.98, "RPBE": -4.88, "PBEsol": -4.56}, {"member": "AlHMe2", "note": "2p3/2 of Al in CH3Al, bonded to C, and to 4 Mo of the surface; counted from free AlHMe2's Al bonded to H and 2 C; its sort is unchecked against measurements", "r²SCAN": -3.32, "RPBE": -3.34, "PBEsol": -3.02}, {"member": "AlMe2Cl", "note": "2p3/2 of Al in C2H6Al, bonded to 2 C, and to 3 Mo of the surface; counted from free AlMe2Cl's Al bonded to 2 C and Cl; its sort is unchecked against measurements", "r²SCAN": -3.65, "RPBE": -3.64, "PBEsol": -3.38}, {"member": "AlH3(NMe3)", "note": "2p3/2 of Al in C3H11AlN, bonded to 2 H and N, and to 3 Mo of the surface; counted from free AlH3(NMe3)'s Al bonded to 3 H and N; its sort is unchecked against measurements", "r²SCAN": -0.9, "RPBE": -1.01, "PBEsol": -0.75}, {"member": "AlMe2(OiPr)", "note": "2p3/2 of Al in C4H10AlO, bonded to O and C, and to 2 Mo of the surface; counted from free AlMe2(OiPr)'s Al bonded to O and 2 C; its sort is unchecked against measurements", "r²SCAN": -2.27, "RPBE": -2.3, "PBEsol": -2.03}, {"member": "AlEt3", "note": "2p3/2 of Al in C4H10Al, bonded to 2 C, and to 4 Mo of the surface; counted from free AlEt3's Al bonded to 3 C; its sort is unchecked against measurements", "r²SCAN": -2.16, "RPBE": -2.2, "PBEsol": -1.94}], "agreement": {"margin": 0.1, "all methods": {"on_each_member's_sign": {"agree": 7, "disagree": 0}, "on_each_pair's_order": {"agree": 20, "disagree": 0, "too_close_to_tell": 1}}, "RPBE against r²SCAN": {"on_each_member's_sign": {"agree": 7, "disagree": 0}, "on_each_pair's_order": {"agree": 20, "disagree": 0, "too_close_to_tell": 1}, "mean_difference": 0.00571, "mean_absolute_difference_as_percent_of_the_mean_size": 1.9, "mean_absolute_difference_in_changes_between_members_as_percent_of_their_mean_size": 5.0}, "PBEsol against r²SCAN": {"on_each_member's_sign": {"agree": 7, "disagree": 0}, "on_each_pair's_order": {"agree": 20, "disagree": 0, "too_close_to_tell": 1}, "mean_difference": 0.291, "mean_absolute_difference_as_percent_of_the_mean_size": 8.9, "mean_absolute_difference_in_changes_between_members_as_percent_of_their_mean_size": 6.4}}}, {"quantity": "Cl 2p3/2 binding energy from the Fermi level, in eV", "methods_and_checks": ["Plane-wave PAW DFT in VASP 6.6.1, as the difference of total energies with and without a core hole, corrected on a surface for the hole's periodic images. Each functional takes the same structure, which r²SCAN+rVV10 in our DFT code relaxed, mostly from a learned potential's proposal. Each element's binding energies are tied to one measured line, so the functionals' agreement on their size shows little, and it's their changes between members that test them. The runs have a frozen core, and on our test molecules r²SCAN's 2p shifts of Al, Si, P and S were on average 6 to 7% larger than all-electron PySCF's, by up to 0.6 eV, and some metals' were off by as large a share or more. A small shift whose initial- and final-state parts nearly cancel can be off by a larger one. A member with unlike atoms of an element gives the sort that its note names. Unless the quantity names an element, that atom can be of another element from one member to the next, as the one that binds comes first. Outside metals each face has its own zero, its vacuum level, so a change of binding energy between faces includes that of their potentials, and spectra wouldn't show it as it stands. Members can differ in their site and coverage, and their own records have the known errors."], "members": [{"member": "AlCl3", "note": "2p3/2 of Cl, bonded to 3 Mo of the surface; its sort is unchecked against measurements", "r²SCAN": 199.42, "RPBE": 199.46, "PBEsol": 199.51}, {"member": "AlMeCl2", "note": "2p3/2 of Cl, bonded to 3 Mo of the surface; its sort is unchecked against measurements", "r²SCAN": 199.46, "RPBE": 199.5, "PBEsol": 199.54}, {"member": "AlMe2Cl", "note": "2p3/2 of Cl, bonded to 3 Mo of the surface; its sort is unchecked against measurements", "r²SCAN": 199.43, "RPBE": 199.46, "PBEsol": 199.5}], "agreement": {"margin": 0.1, "all methods": {"on_each_member's_sign": {"agree": 3, "disagree": 0}, "on_each_pair's_order": {"agree": 0, "disagree": 0, "too_close_to_tell": 3}}, "RPBE against r²SCAN": {"on_each_member's_sign": {"agree": 3, "disagree": 0}, "on_each_pair's_order": {"agree": 0, "disagree": 0, "too_close_to_tell": 3}, "mean_difference": 0.0367, "mean_absolute_difference_as_percent_of_the_mean_size": 0.0, "mean_absolute_difference_in_changes_between_members_as_percent_of_their_mean_size": null}, "PBEsol against r²SCAN": {"on_each_member's_sign": {"agree": 3, "disagree": 0}, "on_each_pair's_order": {"agree": 0, "disagree": 0, "too_close_to_tell": 3}, "mean_difference": 0.08, "mean_absolute_difference_as_percent_of_the_mean_size": 0.0, "mean_absolute_difference_in_changes_between_members_as_percent_of_their_mean_size": null}}}, {"quantity": "shift from the substrate's own line, of a surface atom that the species has changed, in eV", "methods_and_checks": ["Plane-wave PAW DFT in VASP 6.6.1, as the difference of total energies with and without a core hole, corrected on a surface for the hole's periodic images. Each functional takes the same structure, which r²SCAN+rVV10 in our DFT code relaxed, mostly from a learned potential's proposal. Each element's binding energies are tied to one measured line, so the functionals' agreement on their size shows little, and it's their changes between members that test them. The runs have a frozen core, and on our test molecules r²SCAN's 2p shifts of Al, Si, P and S were on average 6 to 7% larger than all-electron PySCF's, by up to 0.6 eV, and some metals' were off by as large a share or more. A small shift whose initial- and final-state parts nearly cancel can be off by a larger one. A member with unlike atoms of an element gives the sort that its note names. Unless the quantity names an element, that atom can be of another element from one member to the next, as the one that binds comes first. Outside metals each face has its own zero, its vacuum level, so a change of binding energy between faces includes that of their potentials, and spectra wouldn't show it as it stands. Members can differ in their site and coverage, and their own records have the known errors."], "members": [{"member": "AlCl3", "note": "3d5/2 of surface Mo bonded to 10 Mo, and to Cl of the species; its sort is unchecked against measurements", "r²SCAN": -0.15, "RPBE": -0.17, "PBEsol": -0.16}, {"member": "AlMeCl2", "note": "3d5/2 of surface Mo bonded to 10 Mo, and to Cl of the species; its sort is unchecked against measurements", "r²SCAN": -0.15, "RPBE": -0.17, "PBEsol": -0.17}, {"member": "AlHMe2", "note": "3d5/2 of surface Mo bonded to H and 10 Mo, and to C of the species; its sort is unchecked against measurements", "r²SCAN": -0.08, "RPBE": -0.1, "PBEsol": -0.1}, {"member": "AlMe2Cl", "note": "3d5/2 of surface Mo bonded to 10 Mo, and to C and Al of the species; its sort is unchecked against measurements", "r²SCAN": -0.12, "RPBE": -0.13, "PBEsol": -0.13}, {"member": "AlH3(NMe3)", "note": "3d5/2 of surface Mo bonded to H and 10 Mo, and to Al of the species; its sort is unchecked against measurements", "r²SCAN": -0.26, "RPBE": -0.26, "PBEsol": -0.27}, {"member": "AlMe2(OiPr)", "note": "3d5/2 of surface Mo bonded to 10 Mo, and to C of the species; its sort is unchecked against measurements", "r²SCAN": -0.14, "RPBE": -0.16, "PBEsol": -0.16}, {"member": "AlEt3", "note": "3d5/2 of surface Mo bonded to H and 10 Mo, and to 2 C of the species; its sort is unchecked against measurements", "r²SCAN": -0.03, "RPBE": -0.05, "PBEsol": -0.04}], "agreement": {"margin": 0.1, "all methods": {"on_each_member's_sign": {"agree": 5, "disagree": 0, "too_close_to_tell": 2}, "on_each_pair's_order": {"agree": 6, "disagree": 0, "too_close_to_tell": 15}}, "RPBE against r²SCAN": {"on_each_member's_sign": {"agree": 5, "disagree": 0, "too_close_to_tell": 2}, "on_each_pair's_order": {"agree": 6, "disagree": 0, "too_close_to_tell": 15}, "mean_difference": -0.0157, "mean_absolute_difference_as_percent_of_the_mean_size": 11.8, "mean_absolute_difference_in_changes_between_members_as_percent_of_their_mean_size": null}, "PBEsol against r²SCAN": {"on_each_member's_sign": {"agree": 5, "disagree": 0, "too_close_to_tell": 2}, "on_each_pair's_order": {"agree": 8, "disagree": 0, "too_close_to_tell": 13}, "mean_difference": -0.0143, "mean_absolute_difference_as_percent_of_the_mean_size": 10.8, "mean_absolute_difference_in_changes_between_members_as_percent_of_their_mean_size": null}}}, {"quantity": "C 1s binding energy from the Fermi level, in eV", "methods_and_checks": ["Plane-wave PAW DFT in VASP 6.6.1, as the difference of total energies with and without a core hole, corrected on a surface for the hole's periodic images. Each functional takes the same structure, which r²SCAN+rVV10 in our DFT code relaxed, mostly from a learned potential's proposal. Each element's binding energies are tied to one measured line, so the functionals' agreement on their size shows little, and it's their changes between members that test them. The runs have a frozen core, and on our test molecules r²SCAN's 2p shifts of Al, Si, P and S were on average 6 to 7% larger than all-electron PySCF's, by up to 0.6 eV, and some metals' were off by as large a share or more. A small shift whose initial- and final-state parts nearly cancel can be off by a larger one. A member with unlike atoms of an element gives the sort that its note names. Unless the quantity names an element, that atom can be of another element from one member to the next, as the one that binds comes first. Outside metals each face has its own zero, its vacuum level, so a change of binding energy between faces includes that of their potentials, and spectra wouldn't show it as it stands. Members can differ in their site and coverage, and their own records have the known errors."], "members": [{"member": "AlMeCl2", "note": "1s of C in CH3Al, bonded to 3 H and Al; its own record has a doubt; its sort is unchecked against measurements", "r²SCAN": 283.36, "RPBE": 283.46, "PBEsol": 283.46}, {"member": "AlHMe2", "note": "1s of C in CH3, bonded to 3 H, and to 3 Mo of the surface; its sort is unchecked against measurements", "r²SCAN": 284.19, "RPBE": 284.25, "PBEsol": 284.3}, {"member": "AlMe2Cl", "note": "1s of C in C2H6Al, bonded to 3 H and Al, and to Mo of the surface; its sort is unchecked against measurements", "r²SCAN": 283.38, "RPBE": 283.45, "PBEsol": 283.48}, {"member": "AlH3(NMe3)", "note": "1s of C in C3H11AlN, bonded to 3 H and N; its own record has a doubt; its sort is unchecked against measurements. With a hole in every cell the work function is under 2 eV, so the species probably draws too many electrons.", "r²SCAN": 287.57, "RPBE": 287.44, "PBEsol": 287.37}, {"member": "AlMe2(OiPr)", "note": "1s of C in CH3, bonded to 3 H, and to 3 Mo of the surface; its sort is unchecked against measurements", "r²SCAN": 284.26, "RPBE": 284.32, "PBEsol": 284.37}, {"member": "AlEt3", "note": "1s of C in C2H5, bonded to 2 H and C, and to 3 Mo of the surface; its sort is unchecked against measurements", "r²SCAN": 284.72, "RPBE": 284.77, "PBEsol": 284.86}], "agreement": {"margin": 0.1, "all methods": {"on_each_member's_sign": {"agree": 6, "disagree": 0}, "on_each_pair's_order": {"agree": 13, "disagree": 0, "too_close_to_tell": 2}}, "RPBE against r²SCAN": {"on_each_member's_sign": {"agree": 6, "disagree": 0}, "on_each_pair's_order": {"agree": 13, "disagree": 0, "too_close_to_tell": 2}, "mean_difference": 0.035, "mean_absolute_difference_as_percent_of_the_mean_size": 0.0, "mean_absolute_difference_in_changes_between_members_as_percent_of_their_mean_size": 4.8}, "PBEsol against r²SCAN": {"on_each_member's_sign": {"agree": 6, "disagree": 0}, "on_each_pair's_order": {"agree": 13, "disagree": 0, "too_close_to_tell": 2}, "mean_difference": 0.06, "mean_absolute_difference_as_percent_of_the_mean_size": 0.0, "mean_absolute_difference_in_changes_between_members_as_percent_of_their_mean_size": 6.9}}}]}